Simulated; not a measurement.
{"formula": "Hf2NbTe2", "space_group": "I4/mmm", "property": "plasma frequency and Fermi velocity", "method": {"name": "r²SCAN+rVV10", "program": "The DFT code and BoltzTraP2 26.3.1", "known_error": "In our tests on 28 metals, its plasma frequencies missed the measured ones by 13% in the median and were mostly too high, most of all in the magnets Fe and FeSn, at 1.7 and 2.6 times the measured."}, "notes": ["BoltzTraP2 interpolated the bands from 456 irreducible k-points. The sums over the Fermi surface are at 300 K, without spin–orbit coupling. The plasma frequency is Drude's, unscreened. All electrons are taken to have one mean free path λ, which isn't calculated. Correlations that make electrons heavier are left out."], "values": {"plasma_frequency_eV": 3.53, "rms_fermi_velocity_1e5_m_per_s": 5.07, "resistivity_times_mean_free_path_1e-16_ohm_m2": 21.1, "lowest_plasma_frequency_eV": 1.98, "highest_plasma_frequency_eV": 4.09, "resistivity_times_mean_free_path_along_best_axis_1e-16_ohm_m2": 16.0, "resistivity_times_mean_free_path_along_worst_axis_1e-16_ohm_m2": 57.6}, "structure": {"cell": {"a": 3.646, "c": 18.064}, "sites": [["Hf", "4e", 0, 0, 0.4122], ["Nb", "2a", 0, 0, 0], ["Te", "4e", 0, 0, 0.1648]], "relaxed_in": "r²SCAN+rVV10", "starting_structure": "a calculated one from the Open Quantum Materials Database"}, "ground_state": {"method": "r²SCAN+rVV10", "program": "dft", "energy_above_hull_meV_per_atom": 0, "magnetic_order": "none"}, "notes_on_the_results": {"notes": ["The plasma frequency is 4.09 eV in the ab plane and 1.98 along c, with a root mean square of 3.53. On their own k-mesh, these sums have 0.44 states per eV and atom at the Fermi level.", "The resistivity times λ is 16.0 × 10⁻¹⁶ Ω m² in the ab plane and 57.6 along c, with a harmonic mean of 21.1."]}, "run_times": {"this_property": ["r²SCAN+rVV10 single point with band energies, 2 runs (5 atoms, 512 k-points): 14 s (bands at 72 k-points) and 17 s (bands at 180 k-points) on 4 vCPUs (AMD EPYC).", "r²SCAN+rVV10 single point with band energies, 3 runs (5 atoms, 512 k-points): from 10 s to 11 s (both of those: bands at 320 k-points) on 16 vCPUs (AMD EPYC), summing to 31 s.", "BoltzTraP2, band interpolation and Boltzmann transport, 3 runs (5 atoms, 4 bands): from 2 s (72 irreducible k-points) to 4 s (456 irreducible k-points) on 4 vCPUs (AMD EPYC), summing to 8 s.", "Together these used 11 vCPU-minutes."]}}